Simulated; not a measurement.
{"formula": "SmOF", "space_group": "R-3m", "property": "electronic permittivity and Born charges", "method": {"name": "HSE06 perturbation theory, with the ions held, on the structure from r²SCAN", "program": "our DFT code", "known_error": "In our tests of HSE06 on 19 crystals without moments, the electronic permittivity was typically 2% from the measured one, and at worst 35% too low, but no tested crystal had 4f in the core."}, "notes": ["The indices and the reflectance, at normal incidence, hold well below the gap and above the vibrations, and the polarisability is by Clausius and Mossotti's relation. A single permittivity is a mean over directions, and the single index and the reflectance follow from the mean electronic permittivity. The principal indices are listed lowest first, and the birefringence is their spread.", "Tensors have x along a and y in the plane of a and b, and a Born tensor is that of the atom at its site's listed position, with a row for each direction of the field.", "The structure's stability wasn't tested in HSE06.", "The remaining notes are on the crystal's structure and ground state.", "Sm is calculated as trivalent, with its 4f electrons held in the core, so their moment and levels are left out. Its PAW file is pslibrary's, regenerated with an added f projector that was set by agreement with VASP.", "Sm's empty 4f level may really lie below the conduction band, and narrow the gap.", "The gap in r²SCAN is usually too narrow, unless a real 4f level lies inside it."], "structure": {"cell": {"a": 3.898, "c": 19.401}, "sites": [["Sm", "6c", 0, 0, 0.2419], ["O", "6c", 0, 0, 0.1215], ["F", "6c", 0, 0, 0.3697]], "relaxed_in": "r²SCAN", "starting_structure": "a calculated one from the Materials Project"}, "values": {"electronic_permittivity": 3.19, "refractive_index": 1.79, "principal_refractive_indices": [1.743, 1.806, 1.806], "birefringence": 0.062, "reflectance_below_the_gap": 0.079, "electronic_polarisability_Å3_per_formula_unit": 4.28, "electronic_permittivity_tensor": [[3.26, 0, 0], [0, 3.26, 0], [0, 0, 3.04]], "born_charges_e": [{"site": "Sm", "mean": 3.77, "tensor": [[3.85, 0, 0], [0, 3.85, 0], [0, 0, 3.62]]}, {"site": "O", "mean": -2.3, "tensor": [[-2.48, 0, 0], [0, -2.48, 0], [0, 0, -1.93]]}, {"site": "F", "mean": -1.48, "tensor": [[-1.37, 0, 0], [0, -1.37, 0], [0, 0, -1.69]]}]}, "measured": ["Measured on SmOF (phase not stated): refractive index 1.82 (at 589 nm)."], "ground_state": {"method": "r²SCAN", "program": "our DFT code", "energy_above_hull_meV_per_atom": 0, "magnetic_order_without_4f_moments": "none"}, "run_times": {"this_property": ["Our DFT code, HSE06 single point (6 atoms, 32 k-points): 15 s on 16 vCPUs (AMD EPYC).", "Our DFT code, HSE06 DFPT permittivity and Born charges with their ground state (6 atoms, 32 k-points, 32-point k-mesh for the field's response in a reduced basis, 864-point k-mesh for the sum of the electric susceptibility, 3×3×3 k-mesh for the exact exchange in that response): 4.5 min on 16 vCPUs (AMD EPYC).", "Together these used 76 vCPU-minutes."]}}